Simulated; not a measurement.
{"formula": "Y2IrSe", "space_group": "R-3m", "property": "relaxed structure and formation energy", "method": {"name": "r²SCAN", "program": "our DFT code", "known_error": "On compounds other than oxides and halides in our tests, it missed measured formation enthalpies by 0.06 eV per atom and volumes by 1.6% on average. Its competing phases and elements may have used any of our builds. Put on one zero, their energies agreed within 0.13 meV per atom in nine of ten, but about one magnetic run in fifty ended in another state."}, "notes": ["A learned potential took the relaxation's first steps, and DFT finished it. No distortion of lower symmetry was looked for, except any that an order of spins or orbitals brings, so the crystal may be unstable against one.", "The values with spin–orbit coupling rest on a further run, with no atom moved. All the others leave it out. In our tests on six compounds, our DFT code and VASP differed by 0.01 eV per atom on average in the coupling's effect on the formation energy.", "The hull is built from a list of measured and predicted phases of these elements, in the same method. Most of those were relaxed by a learned potential and then loosely by DFT, which in a few left the potential's cell as it was.", "In our tests the cohesive energies of 22 transition metals missed by 0.4 eV per atom on average, and a compound carries its elements' errors in proportion.", "The states at the Fermi level are averaged over about 0.1 eV.", "The formation energy is relative to hcp Y (ferromagnetic in r²SCAN, unlike the real metal; the moments lower that metal by about 40 meV per Y atom), fcc Ir and trigonal Se.", "Our list of phases has no other structure of this formula, so none was compared."], "structure": {"cell": {"a": 3.994, "c": 20.897}, "sites": [["Y", "6c", 0, 0, 0.2582], ["Ir", "3a", 0, 0, 0], ["Se", "3b", 0, 0, 0.5]], "relaxed_in": "r²SCAN", "before_relaxation": {"source": "a calculated one from the Alexandria database", "space_group": "R-3m", "cell": {"a": 3.999, "c": 21.126}, "sites": [["Y", "6c", 0, 0, 0.2574], ["Ir", "3a", 0, 0, 0], ["Se", "3b", 0, 0, 0.5]]}}, "values": {"formation_energy_eV_per_atom": -1.395, "energy_above_hull_meV_per_atom": 85, "cohesive_energy_eV_per_atom": 5.87, "band_gap_eV": 0.0, "states_at_fermi_level_per_eV_per_atom": 0.58, "unenhanced_sommerfeld_coefficient_mJ_per_K2_per_mol_of_atoms": 1.38, "density_g_per_cm3": 7.75, "volume_Å3_per_atom": 24.05, "magnetic_order": "none", "formation_energy_with_spin_orbit_eV_per_atom": -1.365, "band_gap_with_spin_orbit_eV": 0.0, "states_at_fermi_level_with_spin_orbit_per_eV_per_atom": 0.63, "dimensions_of_bonding": 3, "is_polar": false, "nearest_neighbours_Å": {"Y–Ir": 2.79, "Y–Se": 3.0}, "neighbours": {"Y": "3 Ir at 2.79 Å and 3 Se at 3.00 Å", "Ir": "6 Y at 2.79 Å [octahedron]", "Se": "6 Y at 3.00 Å [SeY₆ octahedron, angles 84 to 96°]"}, "shortest_distances_of_other_pairs_Å": {"Y–Y": 3.9, "Ir–Ir": 3.99}, "lowest_mixture_of_other_formulas": [{"formula": "Y6IrSe5", "space_group": "C2/m", "share_of_atoms": 0.6, "formation_energy_eV_per_atom": -1.891, "structure_is_from": "Alexandria"}, {"formula": "Y4Ir3", "space_group": "R-3m", "share_of_atoms": 0.28, "formation_energy_eV_per_atom": -0.859, "structure_is_from": "Alexandria"}, {"formula": "YIr2", "space_group": "Fd-3m", "share_of_atoms": 0.12, "formation_energy_eV_per_atom": -0.872, "structure_is_from": "the Materials Project"}], "energy_above_that_mixture_meV_per_atom": 85}, "notes_on_the_results": {"notes": ["Through its 3 Se, Y shares edges with 3 Y, and corners with 9 Y (Y–Se–Y 84 to 180°). That count leaves out Ir.", "No lower state came from starting with parallel spins."]}, "run_times": {"relaxation_and_ground_state": ["The learned potential PET-MAD, first guess at the structure, which DFT may not use (4 atoms): 15 s on 4 vCPUs (AMD EPYC).", "Our DFT code, r²SCAN single point, 4 runs (4 atoms): from 4 s (392 k-points, light settings) to 13 s (108 k-points, spin-polarised) on 4 vCPUs, summing to 31 s.", "Our DFT code, r²SCAN relaxation (4 atoms, 400 k-points, 4 steps): 27 s on 4 vCPUs (Intel Xeon).", "Our DFT code, r²SCAN relaxation (4 atoms, 2,704 k-points, 6 steps): 11 s on 16 vCPUs (AMD EPYC).", "Our DFT code, r²SCAN single point with band energies (4 atoms, 500 k-points, bands at 266 k-points): 13 s on 4 vCPUs (Intel Xeon).", "Our DFT code, r²SCAN single point with density of states (4 atoms, 1,728 k-points): 11 s on 4 vCPUs (AMD EPYC).", "Our DFT code, r²SCAN+SOC single point with density of states (4 atoms, 1,728 k-points): 28 s on 16 vCPUs (Intel Xeon).", "Together these used 17 vCPU-minutes."]}}